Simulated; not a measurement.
{"formula": "UO2(HSO4)2", "space_group": "P2_1/c", "property": "electric field gradients and quadrupole couplings", "method": {"name": "r²SCAN", "program": "dft", "known_error": "In our tests on 74 crystals, 83 quadrupole couplings of various elements lay typically 10% from the measured ones, and within 25% four times in five, though small ones can be far off."}, "notes": ["The gradients are for atoms at rest. Vzz is the tensor's principal value of largest size. A coupling is the size of eQVzz/h, for the isotope's tabulated quadrupole moment Q (Stone, IAEA, INDC(NDS)-0833, 2021). A site's number counts its element's sites in the structure's order. The gradients are calculated with harder PAW data than usual, which can change the gradients at elements other than U by about a tenth.", "Spin–orbit coupling is left out, which can move the gradients at and beside U. In our tests it moved some heavy elements' by next to nothing, and Bi's in Bi₂Se₃ by over half.", "Our tests had no ²H. Where water or a CH₃, NH₃ or NH₄ group turns, a measured coupling is an average, and can be far smaller.", "The remaining notes are on the crystal's structure and ground state.", "Where empty 5f levels set the gap, that in r²SCAN can be far narrower than a hybrid functional's, and we haven't tested it against measurement.", "With spin–orbit coupling a gap in r²SCAN is usually too narrow, so it needn't be nearer the real one than the gap without."], "caution": "Some of these results are doubtful; see the notes after them.", "structure": {"cell": {"a": 7.944, "b": 8.185, "c": 13.395, "beta": 110.38}, "sites": [["U", "4e", 0.1822, 0.2205, 0.4175], ["H", "4e", 0.2414, 0.6983, 0.38], ["H", "4e", 0.4766, 0.5637, 0.2713], ["S", "4e", 0.0251, 0.1242, 0.133], ["S", "4e", 0.4644, 0.6013, 0.8394], ["O", "4e", -0.0071, 0.0456, 0.8385], ["O", "4e", 0.004, 0.5924, 0.1035], ["O", "4e", 0.1165, 0.222, 0.2276], ["O", "4e", 0.114, 0.1373, 0.0551], ["O", "4e", 0.1636, 0.6963, 0.4245], ["O", "4e", 0.3501, 0.0036, 0.3769], ["O", "4e", 0.3494, 0.0946, 0.5876], ["O", "4e", 0.367, 0.15, 0.937], ["O", "4e", 0.3908, 0.7337, 0.3178], ["O", "4e", 0.46, 0.5404, 0.7293]], "relaxed_in": "r²SCAN", "starting_structure": "a calculated one from the Materials Project"}, "values": {"sites": {"U": {"Vzz_1e21_V_per_m2": 97.0, "asymmetry": 0.09, "Vzz_axis": "towards a neighbouring O"}, "H1": {"Vzz_1e21_V_per_m2": 2.78, "asymmetry": 0.15, "isotope": "2H", "quadrupole_coupling_size_MHz": 0.192, "highest_NQR_line_MHz": 0.151}, "H2": {"Vzz_1e21_V_per_m2": 3.02, "asymmetry": 0.11, "isotope": "2H", "quadrupole_coupling_size_MHz": 0.209, "highest_NQR_line_MHz": 0.162}, "S1": {"Vzz_1e21_V_per_m2": 3.82, "asymmetry": 0.06, "isotope": "33S", "quadrupole_coupling_size_MHz": 6.41, "highest_NQR_line_MHz": 3.21}, "S2": {"Vzz_1e21_V_per_m2": 3.96, "asymmetry": 0.34, "isotope": "33S", "quadrupole_coupling_size_MHz": 6.64, "highest_NQR_line_MHz": 3.39}, "O1": {"Vzz_1e21_V_per_m2": 13.5, "asymmetry": 0.06, "isotope": "17O", "quadrupole_coupling_size_MHz": 8.34, "highest_NQR_line_MHz": 2.5}, "O2": {"Vzz_1e21_V_per_m2": -0.24, "asymmetry": 0.97, "isotope": "17O", "quadrupole_coupling_size_MHz": 0.147, "highest_NQR_line_MHz": 0.039}, "O3": {"Vzz_1e21_V_per_m2": 13.5, "asymmetry": 0.06, "isotope": "17O", "quadrupole_coupling_size_MHz": 8.35, "highest_NQR_line_MHz": 2.5}, "O4": {"Vzz_1e21_V_per_m2": 13.9, "asymmetry": 0.05, "isotope": "17O", "quadrupole_coupling_size_MHz": 8.59, "highest_NQR_line_MHz": 2.58}, "O5": {"Vzz_1e21_V_per_m2": 15.3, "asymmetry": 0.85, "isotope": "17O", "quadrupole_coupling_size_MHz": 9.45, "highest_NQR_line_MHz": 2.56}, "O6": {"Vzz_1e21_V_per_m2": 13.9, "asymmetry": 0.13, "isotope": "17O", "quadrupole_coupling_size_MHz": 8.63, "highest_NQR_line_MHz": 2.58}, "O7": {"Vzz_1e21_V_per_m2": 13.3, "asymmetry": 0.18, "isotope": "17O", "quadrupole_coupling_size_MHz": 8.25, "highest_NQR_line_MHz": 2.46}, "O8": {"Vzz_1e21_V_per_m2": 0.45, "asymmetry": 0.74, "isotope": "17O", "quadrupole_coupling_size_MHz": 0.277, "highest_NQR_line_MHz": 0.077}, "O9": {"Vzz_1e21_V_per_m2": 13.3, "asymmetry": 0.22, "isotope": "17O", "quadrupole_coupling_size_MHz": 8.23, "highest_NQR_line_MHz": 2.45}, "O10": {"Vzz_1e21_V_per_m2": 15.6, "asymmetry": 0.79, "isotope": "17O", "quadrupole_coupling_size_MHz": 9.67, "highest_NQR_line_MHz": 2.65}}}, "ground_state": {"method": "r²SCAN", "program": "dft", "energy_above_hull_meV_per_atom": 0, "magnetic_order": "none"}, "notes_on_the_results": {"notes": ["Among the atoms of U, Vzz lies along 2 different directions.", "Where the asymmetry is near 1, Vzz's sign and axis say little.", "The remaining notes are on the crystal's structure and ground state.", "The ground state's band edges weren't searched for again with spin–orbit coupling, so its gap with that may be too wide."]}, "run_times": {"this_property": ["r²SCAN single point with electric field gradients (60 atoms, 60 k-points, 800 eV cutoff): 2.6 min on 16 vCPUs (AMD EPYC)."]}}